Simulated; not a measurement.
{"material": "amorphous Al₆₇Si₂₈Ca₅ oxide", "family": "silicate glasses and oxynitrides", "design": {"base": "Al", "second": "Ca", "second_percent": 5, "third": "Si", "third_percent": 28, "fourth": null, "fourth_percent": 0, "nitrogen": 0}, "nominal_atomic_percent": {"Al": 25.62, "Ca": 1.91, "O": 61.76, "Si": 10.71}, "method": "One cell of this glass, which learned potentials quenched from the melt and DFT then relaxed. One cell's values scatter about the glass's. Springs kept the hot anions from pairing. So fast a quench leaves more disorder than a real glass has, and the composition may really crystallise or unmix. VASP then calculated the cells in r²SCAN+rVV10 at one k-point, without spin. A cell counts as relaxed if no force is over 0.15 eV/Å. A learned potential proposes how the ions follow a strain or a field, and directions in which it slides are pinned. That can leave one cell's modulus a fifth too high. The moduli are Voigt's averages, an upper bound. Neighbours are counted within 1.32 times the cation's usual distance to its three nearest anions, and their means are over the cations. The mean bond length averages each kind of bond's median. The formation energy is from the elements' crystals and molecules, whose runs had their own cutoff and k-meshes, with no correction. The electrons' responses are plain r²SCAN's. The spectrum is of independent electrons on a finer mesh, with the empty bands raised by HSE06's shift. Tauc's line is fitted where α is 30,000 to 200,000 per cm, and no gap is given where it ends well below the cells' lowest transitions. The index is at 633 nm, from ε∞ in a finite field, with that spectrum's dispersion.", "check_against_measurements": {"summary": "Against measurements on dense films and bulk glasses of oxides and oxynitrides, this method's mean error, and its root-mean-square error in a change, were: density 1% low and 5% (45 cases); Young's modulus 18% low and 21% (29 cases); index 1% high and 3% (34 cases); dielectric constant κ 3% low and 37% (76 cases); Tauc gap 13% low and 23% (31 cases, and 1 with no value). Over amorphous materials of all sorts, they were 1% high and 2% for 50 bond lengths, and 1% high and 13% for 53 coordination numbers. No formation energy or thermal conductivity was compared.", "properties": {"density": {"bar": "met", "least_change_taken_as_resolved": "12%"}, "Young's modulus": {"bar": "missed, with an error in a change of 21% (23% among films), against a bar of 11% and 64% for predicting no change", "least_change_taken_as_resolved": "26%"}, "refractive index": {"bar": "missed, with an error in a change of 4.1% among films, against a bar of 3.5% and 19% for predicting no change", "least_change_taken_as_resolved": "7%"}, "dielectric constant κ": {"bar": "missed, with an error in a change of 37% (45% among films), against a bar of 15% and 90% for predicting no change", "least_change_taken_as_resolved": "57%"}, "Tauc gap": {"bar": "missed, with an error in a change of 23%, against a bar of 9% and 39% for predicting no change", "least_change_taken_as_resolved": "26%"}, "mean bond length": {"bar": "missed, with an error in a change of 2.7% among films, against a bar of 2% and 22% for predicting no change", "least_change_taken_as_resolved": "4%"}, "mean coordination number": {"bar": "missed, with an error in a change of 13% (15% among films), against a bar of 10% and 69% for predicting no change", "least_change_taken_as_resolved": "17%"}}}, "atoms_in_the_cell": {"Al": 26, "Ca": 2, "O": 63, "Si": 11}, "density_g_per_cm3": 2.929, "youngs_modulus_gpa": 98.397, "mean_coordination": 4.462, "mean_bond_length_angstrom": 1.799, "formation_energy_ev_per_atom": -3.134, "static_dielectric_constant": 7.91, "refractive_index": 1.628, "tauc_gap_ev": 6.023, "bulk_modulus_gpa": 81.02, "shear_modulus_gpa": 37.915, "electronic_dielectric_constant": 2.615, "hse06_gap_between_levels_at_gamma_ev": 5.814, "failures": [], "structure_from_the_learned_potential": {"cubic_cell_side_angstrom": 10.625, "positions_angstrom": {"Al": [[8.261, 4.279, 2.426], [2.654, 4.234, 1.532], [3.877, 7.972, 5.432], [2.118, 6.843, 3.08], [8.66, 1.369, 6.629], [4.842, 5.542, 9.962], [0.9, 6.153, 10.57], [0.072, 2.904, 5.759], [8.789, 0.575, 3.618], [9.657, 8.264, 4.097], [8.451, 7.446, 6.49], [5.814, 8.474, 0.03], [2.53, 4.34, 4.559], [4.363, 2.967, 9.453], [4.911, 3.929, 6.879], [3.87, 0.143, 4.166], [1.138, 8.43, 6.632], [0.699, 9.447, 10.598], [0.384, 5.954, 5.981], [4.77, 8.121, 2.834], [7.204, 9.831, 5.995], [3.378, 10.598, 9.395], [2.968, 6.007, 7.967], [9.446, 9.674, 8.416], [8.881, 7.542, 9.931], [0.912, 0.801, 8.141]], "Ca": [[5.562, 5.022, 3.113], [2.695, 0.987, 1.402]], "O": [[4.273, 7.196, 7.079], [4.155, 4.588, 8.408], [4.688, 9.18, 4.306], [3.142, 7.988, 1.923], [7.632, 4.696, 4.032], [3.377, 6.702, 9.547], [9.894, 1.785, 3.056], [8.954, 3.159, 5.658], [0.461, 9.659, 7.652], [3.443, 4.2, 3.082], [1.763, 5.765, 1.515], [7.519, 5.552, 1.519], [10.386, 7.641, 5.696], [0.611, 4.284, 6.781], [1.398, 5.745, 4.481], [4.893, 6.981, 0.585], [1.081, 3.149, 4.319], [6.222, 1.04, 0.585], [1.515, 5.067, 9.177], [6.965, 3.126, 2.002], [7.945, 0.729, 5.139], [8.008, 2.29, 7.969], [9.852, 6.266, 10.458], [5.987, 3.446, 10.068], [2.234, 0.002, 3.506], [8.952, 7.506, 2.709], [2.45, 8.882, 5.672], [1.684, 2.45, 8.342], [10.546, 1.411, 6.592], [0.892, 8.132, 3.311], [6.691, 7.811, 6.672], [9.983, 4.273, 2.487], [3.545, 4.459, 5.936], [8.295, 10.329, 7.32], [1.641, 0.008, 9.706], [8.919, 5.714, 6.124], [8.909, 7.863, 8.162], [8.235, 8.627, 5.117], [3.324, 0.13, 7.691], [10.031, 3.544, 9.072], [5.847, 8.776, 8.939], [3.828, 9.215, 10.378], [3.813, 1.476, 10.148], [6.498, 4.34, 6.288], [3.783, 6.866, 3.992], [8.386, 2.395, 0.017], [5.556, 9.333, 1.597], [9.703, 9.128, 10.104], [6.291, 7.235, 2.927], [5.678, 10.516, 6.513], [1.476, 2.886, 1.717], [3.832, 1.341, 5.404], [1.553, 7.869, 10.571], [0.831, 10.168, 1.529], [10.134, 9.996, 3.833], [3.803, 4.234, 0.232], [4.73, 0.83, 2.757], [9.922, 0.878, 9.052], [4.822, 2.302, 7.645], [1.544, 6.739, 7.161], [6.078, 6.23, 8.856], [7.492, 7.873, 0.457], [7.473, 0.077, 2.653]], "Si": [[3.262, 7.755, 0.241], [7.943, 4.456, 5.592], [4.466, 0.891, 6.816], [0.835, 3.803, 8.418], [0.962, 9.753, 3.07], [7.607, 7.092, 1.967], [6.843, 2.549, 0.489], [0.256, 3.003, 2.811], [5.733, 7.511, 7.937], [6.043, 0.234, 1.984], [9.035, 2.26, 9.184]]}}, "structure_relaxed_by_dft": {"cubic_cell_side_angstrom": 10.596, "positions_angstrom": {"Al": [[8.242, 4.262, 2.41], [2.654, 4.22, 1.521], [3.87, 7.947, 5.414], [2.106, 6.821, 3.073], [8.636, 1.36, 6.611], [4.834, 5.535, 9.945], [0.894, 6.135, 10.54], [0.08, 2.878, 5.73], [8.76, 0.578, 3.61], [9.638, 8.241, 4.078], [8.441, 7.436, 6.462], [5.785, 8.454, 0.027], [2.518, 4.326, 4.553], [4.364, 2.966, 9.436], [4.895, 3.925, 6.867], [3.864, 0.148, 4.161], [1.135, 8.407, 6.617], [0.681, 9.428, 10.571], [0.376, 5.932, 5.965], [4.753, 8.09, 2.821], [7.174, 9.8, 5.972], [3.372, 10.574, 9.367], [2.957, 5.984, 7.946], [9.413, 9.65, 8.4], [8.843, 7.511, 9.901], [0.923, 0.792, 8.113]], "Ca": [[5.545, 5.005, 3.122], [2.692, 0.963, 1.386]], "O": [[4.262, 7.175, 7.059], [4.155, 4.582, 8.394], [4.679, 9.156, 4.291], [3.12, 7.977, 1.925], [7.632, 4.691, 4.015], [3.361, 6.689, 9.521], [9.863, 1.781, 3.037], [8.934, 3.139, 5.643], [0.46, 9.624, 7.646], [3.429, 4.194, 3.076], [1.764, 5.753, 1.506], [7.489, 5.527, 1.501], [10.347, 7.627, 5.688], [0.611, 4.262, 6.753], [1.384, 5.725, 4.462], [4.872, 6.964, 0.595], [1.087, 3.133, 4.295], [6.216, 1.026, 0.571], [1.515, 5.056, 9.149], [6.937, 3.106, 2.017], [7.908, 0.733, 5.125], [7.978, 2.276, 7.953], [9.817, 6.239, 10.427], [5.991, 3.441, 10.039], [2.23, 0.018, 3.506], [8.942, 7.473, 2.692], [2.445, 8.857, 5.652], [1.688, 2.439, 8.309], [10.522, 1.388, 6.567], [0.887, 8.112, 3.314], [6.677, 7.796, 6.644], [9.966, 4.269, 2.461], [3.516, 4.456, 5.942], [8.266, 10.292, 7.297], [1.637, 0.012, 9.688], [8.903, 5.695, 6.112], [8.882, 7.837, 8.14], [8.207, 8.607, 5.084], [3.293, 0.145, 7.663], [10.004, 3.54, 9.047], [5.829, 8.769, 8.91], [3.816, 9.198, 10.352], [3.811, 1.476, 10.122], [6.473, 4.327, 6.258], [3.772, 6.839, 3.979], [8.381, 2.392, 0.04], [5.532, 9.302, 1.594], [9.653, 9.104, 10.089], [6.275, 7.208, 2.924], [5.649, 10.481, 6.495], [1.482, 2.871, 1.692], [3.828, 1.369, 5.383], [1.533, 7.853, 10.542], [0.824, 10.142, 1.531], [10.104, 9.977, 3.835], [3.809, 4.225, 0.233], [4.721, 0.828, 2.75], [9.899, 0.874, 9.026], [4.817, 2.301, 7.634], [1.534, 6.72, 7.145], [6.074, 6.223, 8.843], [7.462, 7.853, 0.455], [7.462, 0.057, 2.635]], "Si": [[3.238, 7.737, 0.245], [7.928, 4.439, 5.576], [4.45, 0.902, 6.797], [0.835, 3.792, 8.386], [0.959, 9.735, 3.075], [7.587, 7.068, 1.957], [6.83, 2.54, 0.495], [0.264, 2.993, 2.788], [5.72, 7.497, 7.912], [6.03, 0.227, 1.973], [9.01, 2.256, 9.167]]}}, "run_times": ["melt and quench on the learned potential PET-MAD-S 1.6 (with VASP's single points, to correct its pressure), 6 runs (99 to 102 atoms): 7,522 to 7,965 s each on 4 vCPUs (AMD EPYC).", "r²SCAN+rVV10 relaxation in VASP, 6 runs (99 to 102 atoms): 254 to 448 s each on 16 vCPUs (AMD EPYC, Intel Xeon).", "r²SCAN response to a field in VASP, 4 runs (102 atoms): 519 to 1,232 s each on 16 vCPUs (AMD EPYC, Intel Xeon).", "r²SCAN+rVV10 force constants in VASP, 4 runs (102 atoms): 653 to 787 s each on 16 vCPUs (AMD EPYC).", "r²SCAN+rVV10 elastic constants in VASP, 6 runs (99 to 102 atoms): 827 to 1,091 s each on 16 vCPUs (AMD EPYC, Intel Xeon).", "HSE06 levels in VASP, 4 runs (102 atoms): 127 to 147 s each on 16 vCPUs (AMD EPYC, Intel Xeon).", "r²SCAN optical spectrum in VASP, 4 runs (102 atoms): 484 to 588 s each on 16 vCPUs (AMD EPYC, Intel Xeon)."]}